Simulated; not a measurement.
{"material": "amorphous Zn₀.₈Ga₀.₂O₁.₁ on GaN", "family": "amorphous insulators on GaN and silicon carbide", "design": {"channel": "GaN", "host": "Zn", "guest": "Ga", "share": 0.2, "nitrogen": 0}, "what": "one periodic stack of amorphous Zn₀.₈Ga₀.₂O₁.₁ and GaN(0001), with two interfaces", "formula": "Ga134Zn56H18N120O86", "method": "Quenched from the melt with the learned potential PET-MAD, and partly relaxed in r²SCAN with the channel's inner planes held. The barriers use this stack's line-up, HSE06 edges for the channel, and dielectric-dependent PBE0 edges for the vibrating glass. The channel is two mirrored halves, whose backs are capped with hydrogen and face each other across a gap.", "check_against_measurements": {"summary": "Barriers for holes were compared with 18 photoemission values from three groups, mostly of simple oxides on GaN. A change of insulator within one group's values was 0.63 eV off, against 1.03 eV for predicting no change, but among the metal oxides alone it was hardly better than predicting no change. Barriers for electrons failed the same check (1.6 eV off, no better than no change), and oxynitrides, the interface's own dipole and the other properties are unchecked.", "properties": {"barrier for holes": {"bar": "missed, with an error in a change of 0.63 eV, where 0.5 was allowed and predicting no change gives 1.03", "least_change_taken_as_resolved": "0.65 eV"}}, "failed": {"barrier for electrons": "an error in a change of 1.63 eV, against a bar of 0.50 and 1.60 for predicting no change"}}, "known_limit": "Against 12 measured cases on GaN and SiC, ten of this method's conduction edges were within about 0.8 eV, as often high as low. MgO's was about 3 eV too low, and that of an oxide of Al and Ti 1.5 eV too high. So a change in the barrier for electrons between insulators was no better than predicting none.", "caveats": ["By our own rule, a cell is partly crystallised if its cations' strongest Bragg peak is over half a perfect crystal's. Glassy ones have 0.15 to 0.4 of it, and some lie between.", "The hybrid's gaps of these glasses can miss those of real films by about 2 eV either way. Silica's is 9.9 eV against a measured 8.9 (Afanas'ev and Stesmans, 2000), and MgO's barriers on GaN are 2.3 eV for holes and 0.1 for electrons, against a measured 1.2 and 2.8 (Supardan and colleagues, 2019)."], "against_photoemission": "This very pair wasn't compared. In the check's ZnO on GaN, the barrier for holes is 0.71 eV below one group's measured value. This design may miss by another amount.", "quench_ps": 15.0, "partly_crystallised": false, "strongest_bragg_peak_of_the_cations": 0.243, "barriers_ev": {"electrons": -0.323, "holes": 0.597}, "r2scan_gap_at_one_k_point_ev": 1.962, "largest_force_left_ev_angstrom": 0.072, "structure_from_learned_potential": {"lattice_angstrom": [[9.567, 5.524, 0.0], [-9.567, 5.524, 0.0], [0.0, 0.0, 48.415]], "sites_fractional": [["Ga", 0.0005, 0.5024, 0.5778], ["Ga", 0.1659, 0.8355, 0.5799], ["Ga", 0.0024, 0.0015, 0.5804], ["Ga", 0.1665, 0.3351, 0.5811], ["Ga", 0.335, 0.6695, 0.58], ["Ga", 0.3347, 0.1688, 0.5785], ["Ga", 0.5013, 0.5049, 0.5789], ["Ga", 0.6702, 0.8377, 0.5799], ["Ga", 0.5036, 0.0019, 0.5789], ["Ga", 0.6652, 0.3343, 0.5795], ["Ga", 0.8301, 0.6698, 0.5785], ["Ga", 0.8328, 0.1675, 0.5787], ["N", 0.1689, 0.6709, 0.5665], ["N", 0.3338, 0.0004, 0.5666], ["N", 0.1668, 0.1695, 0.5669], ["N", 0.3308, 0.5003, 0.5668], ["N", 0.502, 0.8339, 0.5663], ["N", 0.5003, 0.3363, 0.5661], ["N", 0.6656, 0.6708, 0.5655], ["N", 0.8369, 0.0022, 0.5664], ["N", 0.6679, 0.1701, 0.5656], ["N", 0.8318, 0.502, 0.5662], ["N", 0.0006, 0.8355, 0.5662], ["N", 0.0018, 0.3346, 0.5665], ["Ga", 0.1676, 0.6678, 0.526], ["Ga", 0.3333, 0.9997, 0.5261], ["Ga", 0.1663, 0.1672, 0.5263], ["Ga", 0.3326, 0.4998, 0.5263], ["Ga", 0.5004, 0.8331, 0.5261], ["Ga", 0.5003, 0.3339, 0.5259], ["Ga", 0.6664, 0.6674, 0.5256], ["Ga", 0.8339, 0.9999, 0.5261], ["Ga", 0.6669, 0.1673, 0.5257], ["Ga", 0.8327, 0.5, 0.5259], ["Ga", 0.0003, 0.8339, 0.526], ["Ga", 0.0007, 0.3332, 0.526], ["N", 0.0, 0.5, 0.5127], ["N", 0.1667, 0.8333, 0.5127], ["N", 0.0, 0.0, 0.5127], ["N", 0.1667, 0.3333, 0.5127], ["N", 0.3333, 0.6667, 0.5127], ["N", 0.3333, 0.1667, 0.5127], ["N", 0.5, 0.5, 0.5127], ["N", 0.6667, 0.8333, 0.5127], ["N", 0.5, 0.0, 0.5127], ["N", 0.6667, 0.3333, 0.5127], ["N", 0.8333, 0.6667, 0.5127], ["N", 0.8333, 0.1667, 0.5127], ["Ga", 0.0, 0.5, 0.4722], ["Ga", 0.1667, 0.8333, 0.4722], ["Ga", 0.0, 0.0, 0.4722], ["Ga", 0.1667, 0.3333, 0.4722], ["Ga", 0.3333, 0.6667, 0.4722], ["Ga", 0.3333, 0.1667, 0.4722], ["Ga", 0.5, 0.5, 0.4722], ["Ga", 0.6667, 0.8333, 0.4722], ["Ga", 0.5, 0.0, 0.4722], ["Ga", 0.6667, 0.3333, 0.4722], ["Ga", 0.8333, 0.6667, 0.4722], ["Ga", 0.8333, 0.1667, 0.4722], ["N", 0.1667, 0.6667, 0.459], ["N", 0.3333, 1.0, 0.459], ["N", 0.1667, 0.1667, 0.459], ["N", 0.3333, 0.5, 0.459], ["N", 0.5, 0.8333, 0.459], ["N", 0.5, 0.3333, 0.459], ["N", 0.6667, 0.6667, 0.459], ["N", 0.8333, 1.0, 0.459], ["N", 0.6667, 0.1667, 0.459], ["N", 0.8333, 0.5, 0.459], ["N", 0.0, 0.8333, 0.459], ["N", 1.0, 0.3333, 0.459], ["Ga", 0.1667, 0.6667, 0.4186], ["Ga", 0.3333, 1.0, 0.4186], ["Ga", 0.1667, 0.1667, 0.4186], ["Ga", 0.3333, 0.5, 0.4186], ["Ga", 0.5, 0.8333, 0.4186], ["Ga", 0.5, 0.3333, 0.4186], ["Ga", 0.6667, 0.6667, 0.4186], ["Ga", 0.8333, 1.0, 0.4186], ["Ga", 0.6667, 0.1667, 0.4186], ["Ga", 0.8333, 0.5, 0.4186], ["Ga", 0.0, 0.8333, 0.4186], ["Ga", 1.0, 0.3333, 0.4186], ["N", 0.0, 0.5, 0.4054], ["N", 0.1667, 0.8333, 0.4054], ["N", 0.0, 0.0, 0.4054], ["N", 0.1667, 0.3333, 0.4054], ["N", 0.3333, 0.6667, 0.4054], ["N", 0.3333, 0.1667, 0.4054], ["N", 0.5, 0.5, 0.4054], ["N", 0.6667, 0.8333, 0.4054], ["N", 0.5, 0.0, 0.4054], ["N", 0.6667, 0.3333, 0.4054], ["N", 0.8333, 0.6667, 0.4054], ["N", 0.8333, 0.1667, 0.4054], ["Ga", 0.0, 0.5, 0.3649], ["Ga", 0.1667, 0.8333, 0.3649], ["Ga", 0.0, 0.0, 0.3649], ["Ga", 0.1667, 0.3333, 0.3649], ["Ga", 0.3333, 0.6667, 0.3649], ["Ga", 0.3333, 0.1667, 0.3649], ["Ga", 0.5, 0.5, 0.3649], ["Ga", 0.6667, 0.8333, 0.3649], ["Ga", 0.5, 0.0, 0.3649], ["Ga", 0.6667, 0.3333, 0.3649], ["Ga", 0.8333, 0.6667, 0.3649], ["Ga", 0.8333, 0.1667, 0.3649], ["N", 0.1667, 0.6667, 0.3517], ["N", 0.3333, 1.0, 0.3517], ["N", 0.1667, 0.1667, 0.3517], ["N", 0.3333, 0.5, 0.3517], ["N", 0.5, 0.8333, 0.3517], ["N", 0.5, 0.3333, 0.3517], ["N", 0.6667, 0.6667, 0.3517], ["N", 0.8333, 1.0, 0.3517], ["N", 0.6667, 0.1667, 0.3517], ["N", 0.8333, 0.5, 0.3517], ["N", 0.0, 0.8333, 0.3517], ["N", 1.0, 0.3333, 0.3517], ["H", 0.3333, 1.0, 0.3307], ["H", 0.1667, 0.1667, 0.3307], ["H", 0.3333, 0.5, 0.3307], ["H", 0.5, 0.8333, 0.3307], ["H", 0.6667, 0.6667, 0.3307], ["H", 0.6667, 0.1667, 0.3307], ["H", 0.8333, 0.5, 0.3307], ["H", 0.0, 0.8333, 0.3307], ["H", 1.0, 0.3333, 0.3307], ["Ga", 0.9989, 0.4949, 0.0011], ["Ga", 0.1724, 0.8326, 0.998], ["Ga", 0.0022, 0.9969, 1.0], ["Ga", 0.1668, 0.3294, 0.9989], ["Ga", 0.3318, 0.6616, 0.9986], ["Ga", 0.3364, 0.1656, 0.9994], ["Ga", 0.501, 0.5012, 0.9994], ["Ga", 0.6662, 0.8308, 0.0014], ["Ga", 0.5024, 0.0013, 0.9993], ["Ga", 0.669, 0.3354, 0.0016], ["Ga", 0.8362, 0.6637, 0.0002], ["Ga", 0.8355, 0.1628, 0.0007], ["N", 0.1676, 0.6635, 0.0126], ["N", 0.3357, 0.9994, 0.0126], ["N", 0.169, 0.1645, 0.0128], ["N", 0.3329, 0.4973, 0.0125], ["N", 0.4967, 0.8309, 0.0126], ["N", 0.5, 0.3339, 0.0129], ["N", 0.6695, 0.6648, 0.0135], ["N", 0.8357, 0.9969, 0.0137], ["N", 0.6681, 0.1662, 0.0133], ["N", 0.8357, 0.4994, 0.0143], ["N", 0.0043, 0.8307, 0.0124], ["N", 0.0017, 0.3296, 0.0134], ["Ga", 0.1673, 0.6668, 0.0531], ["Ga", 0.3334, 0.9998, 0.0531], ["Ga", 0.1672, 0.1666, 0.0532], ["Ga", 0.3332, 0.4998, 0.0531], ["Ga", 0.4989, 0.8329, 0.0532], ["Ga", 0.4995, 0.3334, 0.0534], ["Ga", 0.6672, 0.6662, 0.0536], ["Ga", 0.834, 0.9997, 0.0538], ["Ga", 0.6667, 0.1663, 0.0536], ["Ga", 0.8339, 0.5003, 0.0541], ["Ga", 0.001, 0.833, 0.0531], ["Ga", 0.0006, 0.3328, 0.0536], ["N", 0.0, 0.5, 0.0669], ["N", 0.1667, 0.8333, 0.0669], ["N", 0.0, 0.0, 0.0669], ["N", 0.1667, 0.3333, 0.0669], ["N", 0.3333, 0.6667, 0.0669], ["N", 0.3333, 0.1667, 0.0669], ["N", 0.5, 0.5, 0.0669], ["N", 0.6667, 0.8333, 0.0669], ["N", 0.5, 0.0, 0.0669], ["N", 0.6667, 0.3333, 0.0669], ["N", 0.8333, 0.6667, 0.0669], ["N", 0.8333, 0.1667, 0.0669], ["Ga", 0.0, 0.5, 0.1073], ["Ga", 0.1667, 0.8333, 0.1073], ["Ga", 0.0, 0.0, 0.1073], ["Ga", 0.1667, 0.3333, 0.1073], ["Ga", 0.3333, 0.6667, 0.1073], ["Ga", 0.3333, 0.1667, 0.1073], ["Ga", 0.5, 0.5, 0.1073], ["Ga", 0.6667, 0.8333, 0.1073], ["Ga", 0.5, 0.0, 0.1073], ["Ga", 0.6667, 0.3333, 0.1073], ["Ga", 0.8333, 0.6667, 0.1073], ["Ga", 0.8333, 0.1667, 0.1073], ["N", 0.1667, 0.6667, 0.1205], ["N", 0.3333, 1.0, 0.1205], ["N", 0.1667, 0.1667, 0.1205], ["N", 0.3333, 0.5, 0.1205], ["N", 0.5, 0.8333, 0.1205], ["N", 0.5, 0.3333, 0.1205], ["N", 0.6667, 0.6667, 0.1205], ["N", 0.8333, 1.0, 0.1205], ["N", 0.6667, 0.1667, 0.1205], ["N", 0.8333, 0.5, 0.1205], ["N", 0.0, 0.8333, 0.1205], ["N", 1.0, 0.3333, 0.1205], ["Ga", 0.1667, 0.6667, 0.1609], ["Ga", 0.3333, 1.0, 0.1609], ["Ga", 0.1667, 0.1667, 0.1609], ["Ga", 0.3333, 0.5, 0.1609], ["Ga", 0.5, 0.8333, 0.1609], ["Ga", 0.5, 0.3333, 0.1609], ["Ga", 0.6667, 0.6667, 0.1609], ["Ga", 0.8333, 1.0, 0.1609], ["Ga", 0.6667, 0.1667, 0.1609], ["Ga", 0.8333, 0.5, 0.1609], ["Ga", 0.0, 0.8333, 0.1609], ["Ga", 1.0, 0.3333, 0.1609], ["N", 0.0, 0.5, 0.1742], ["N", 0.1667, 0.8333, 0.1742], ["N", 0.0, 0.0, 0.1742], ["N", 0.1667, 0.3333, 0.1742], ["N", 0.3333, 0.6667, 0.1742], ["N", 0.3333, 0.1667, 0.1742], ["N", 0.5, 0.5, 0.1742], ["N", 0.6667, 0.8333, 0.1742], ["N", 0.5, 0.0, 0.1742], ["N", 0.6667, 0.3333, 0.1742], ["N", 0.8333, 0.6667, 0.1742], ["N", 0.8333, 0.1667, 0.1742], ["Ga", 0.0, 0.5, 0.2146], ["Ga", 0.1667, 0.8333, 0.2146], ["Ga", 0.0, 0.0, 0.2146], ["Ga", 0.1667, 0.3333, 0.2146], ["Ga", 0.3333, 0.6667, 0.2146], ["Ga", 0.3333, 0.1667, 0.2146], ["Ga", 0.5, 0.5, 0.2146], ["Ga", 0.6667, 0.8333, 0.2146], ["Ga", 0.5, 0.0, 0.2146], ["Ga", 0.6667, 0.3333, 0.2146], ["Ga", 0.8333, 0.6667, 0.2146], ["Ga", 0.8333, 0.1667, 0.2146], ["N", 0.1667, 0.6667, 0.2278], ["N", 0.3333, 1.0, 0.2278], ["N", 0.1667, 0.1667, 0.2278], ["N", 0.3333, 0.5, 0.2278], ["N", 0.5, 0.8333, 0.2278], ["N", 0.5, 0.3333, 0.2278], ["N", 0.6667, 0.6667, 0.2278], ["N", 0.8333, 1.0, 0.2278], ["N", 0.6667, 0.1667, 0.2278], ["N", 0.8333, 0.5, 0.2278], ["N", 0.0, 0.8333, 0.2278], ["N", 1.0, 0.3333, 0.2278], ["H", 0.3333, 1.0, 0.2489], ["H", 0.1667, 0.1667, 0.2489], ["H", 0.3333, 0.5, 0.2489], ["H", 0.5, 0.8333, 0.2489], ["H", 0.6667, 0.6667, 0.2489], ["H", 0.6667, 0.1667, 0.2489], ["H", 0.8333, 0.5, 0.2489], ["H", 0.0, 0.8333, 0.2489], ["H", 1.0, 0.3333, 0.2489], ["Zn", 0.2185, 0.6877, 0.7049], ["Zn", 0.5078, 0.1584, 0.6378], ["O", 0.3355, 0.1646, 0.9605], ["O", 0.5112, 0.4462, 0.8537], ["Zn", 0.4425, 0.8331, 0.8643], ["O", 0.6599, 0.833, 0.9637], ["Zn", 0.4737, 0.2392, 0.7852], ["O", 0.3182, 0.2514, 0.8049], ["O", 0.373, 0.867, 0.7166], ["Ga", 0.4917, 0.5078, 0.695], ["O", 0.5255, 0.862, 0.6608], ["O", 0.1595, 0.3121, 0.9606], ["O", 0.1381, 0.942, 0.7248], ["O", 0.0872, 0.6023, 0.8538], ["O", 0.6589, 0.3304, 0.6182], ["Zn", 0.0477, 0.9569, 0.6929], ["Zn", 0.6703, 0.8534, 0.8962], ["Zn", 0.9918, 0.2316, 0.8469], ["O", 0.572, 0.1949, 0.8641], ["O", 0.829, 0.0473, 0.6644], ["Zn", 0.817, 0.6335, 0.6912], ["Zn", 0.6146, 0.3832, 0.8785], ["Zn", 0.5188, 0.8005, 0.7377], ["Zn", 0.4961, 0.597, 0.8716], ["O", 0.5171, 0.5255, 0.9613], ["O", 0.3356, 0.8919, 0.8839], ["O", 0.0738, 0.6173, 0.9132], ["Zn", 0.5004, 0.9922, 0.6867], ["Zn", 0.5233, 0.719, 0.8045], ["Zn", 0.2154, 0.3793, 0.8967], ["Zn", 0.7886, 0.4695, 0.7838], ["O", 0.6844, 0.8536, 0.6186], ["Zn", 0.034, 0.3569, 0.7866], ["Ga", 0.6592, 0.5115, 0.9419], ["Zn", 0.8203, 0.6959, 0.8879], ["O", 0.3818, 0.0504, 0.7676], ["Zn", 0.3203, 0.3131, 0.8443], ["Ga", 0.6942, 0.146, 0.8814], ["O", 0.187, 0.8166, 0.9603], ["O", 0.6582, 0.1495, 0.6649], ["O", 0.1515, 0.8365, 0.6192], ["O", 0.1488, 0.7461, 0.7631], ["O", 0.19, 0.3746, 0.856], ["Zn", 0.4687, 0.9643, 0.7929], ["O", 0.521, 0.6225, 0.7294], ["O", 0.9759, 0.2141, 0.7121], ["Ga", 0.8323, 0.2041, 0.686], ["O", 0.699, 0.6761, 0.921], ["O", 0.6917, 0.1625, 0.9189], ["O", 0.4513, 0.1587, 0.711], ["Zn", 0.623, 0.5114, 0.8203], ["O", 0.7808, 0.3046, 0.7135], ["O", 0.3078, 0.3634, 0.7035], ["O", 0.4738, 0.3665, 0.6635], ["O", 0.1672, 0.3353, 0.6214], ["Zn", 0.1406, 0.7607, 0.8853], ["Zn", 0.8283, 0.3363, 0.6334], ["O", 0.5183, 0.0046, 0.6164], ["O", 0.6361, 0.3434, 0.8096], ["Zn", 0.8455, 0.0497, 0.7317], ["O", 0.4239, 0.6827, 0.842], ["Zn", 0.9945, 0.1602, 0.639], ["Zn", 0.6924, 0.2304, 0.8294], ["O", 0.5728, 0.3636, 0.9169], ["O", 0.3289, 0.9637, 0.821], ["O", 0.8272, 0.6266, 0.812], ["Zn", 0.2017, 0.886, 0.789], ["Zn", 0.926, 0.5993, 0.8399], ["O", 0.0002, 0.5057, 0.6159], ["O", 0.8489, 0.2782, 0.8602], ["Ga", 0.16, 0.3491, 0.7236], ["O", 0.3262, 0.6421, 0.959], ["Zn", 0.6875, 0.8463, 0.6842], ["Zn", 0.3359, 0.8254, 0.6425], ["O", 0.5148, 0.8269, 0.922], ["O", 0.9614, 0.3485, 0.6629], ["O", 0.8147, 0.6791, 0.7568], ["Zn", 0.0043, 0.7521, 0.7415], ["Zn", 0.7792, 0.9137, 0.8461], ["Ga", 0.324, 0.9944, 0.7318], ["O", 0.9233, 0.4254, 0.7715], ["Zn", 0.011, 0.664, 0.9459], ["Zn", 0.2389, 0.6399, 0.7678], ["O", 0.6039, 0.3784, 0.7564], ["O", 0.0194, 0.8458, 0.8876], ["Zn", 0.653, 0.4937, 0.6389], ["Zn", 0.1603, 0.5066, 0.6365], ["Zn", 0.0675, 0.1146, 0.7786], ["Zn", 0.3243, 0.4131, 0.7852], ["O", 0.8357, 0.5376, 0.6586], ["O", 0.3332, 0.1689, 0.617], ["Ga", 0.6229, 0.3169, 0.7209], ["Zn", 0.8446, 0.8431, 0.6372], ["O", 0.8715, 0.8221, 0.6783], ["Zn", 0.9789, 0.6614, 0.6311], ["Ga", 0.6647, 0.9947, 0.9434], ["Zn", 0.9501, 0.4542, 0.7332], ["Ga", 0.6713, 0.0111, 0.6383], ["O", 0.8408, 0.6568, 0.9613], ["Zn", 0.2191, 0.5536, 0.8373], ["O", 0.035, 0.3581, 0.9109], ["O", 0.8785, 0.9895, 0.7645], ["O", 0.8163, 0.5256, 0.8749], ["Zn", 0.3457, 0.3449, 0.6337], ["Zn", 0.1444, 0.4886, 0.9418], ["Zn", 0.203, 0.0592, 0.8219], ["O", 0.5043, 0.5154, 0.6168], ["Zn", 0.3376, 0.2086, 0.6864], ["O", 0.5097, 0.0119, 0.9602], ["Zn", 0.7892, 0.0385, 0.7939], ["O", 0.8102, 0.9832, 0.921], ["Zn", 0.3515, 0.8315, 0.942], ["O", 0.983, 0.6223, 0.7108], ["O", 0.5291, 0.5511, 0.7873], ["O", 0.3351, 0.6675, 0.6185], ["Zn", 0.8173, 0.3148, 0.947], ["O", 0.8293, 0.1649, 0.6168], ["O", 0.1836, 0.6493, 0.6653], ["O", 0.3442, 0.0008, 0.6583], ["O", 0.445, 0.7887, 0.7751], ["O", 0.6545, 0.0849, 0.8038], ["O", 0.1649, 0.2964, 0.76], ["O", 0.8207, 0.6776, 0.6164], ["O", 0.8219, 0.1521, 0.9627], ["O", 0.2439, 0.116, 0.86], ["Zn", 0.5157, 0.2, 0.9413], ["Ga", 0.1748, 0.1579, 0.9482], ["Zn", 0.9632, 0.4635, 0.8855], ["O", 0.6656, 0.9445, 0.7155], ["O", 0.6943, 0.7426, 0.8681], ["O", 0.0163, 0.0036, 0.6193], ["Zn", 0.509, 0.688, 0.6366], ["O", 0.391, 0.5423, 0.9062], ["Ga", 0.0802, 0.0314, 0.8819], ["O", 0.9515, 0.0526, 0.862], ["O", 0.0644, 0.9489, 0.7954], ["O", 0.9783, 0.1912, 0.8073], ["Ga", 0.6221, 0.5632, 0.751], ["Zn", 0.9838, 0.52, 0.6777], ["O", 0.9848, 0.4784, 0.9628], ["Ga", 0.4872, 0.6516, 0.9383], ["O", 0.2217, 0.5118, 0.7975], ["O", 0.7249, 0.8457, 0.8095], ["Zn", 0.9503, 0.1706, 0.9232], ["Zn", 0.38, 0.0456, 0.8594], ["O", 0.5857, 0.6517, 0.6701], ["O", 0.159, 0.0991, 0.6666], ["Zn", 0.858, 0.804, 0.7897], ["Ga", 0.1978, 0.0114, 0.6372], ["O", 0.6461, 0.4912, 0.7092], ["O", 0.0139, 0.997, 0.9615], ["O", 0.138, 0.1666, 0.9107], ["O", 0.6747, 0.3545, 0.9634], ["O", 0.6445, 0.9717, 0.8671], ["Zn", 0.832, 0.8407, 0.9453], ["O", 0.1643, 0.5215, 0.7292]]}, "structure_after_r2scan": {"lattice_angstrom": [[9.567, 5.524, 0.0], [-9.567, 5.524, 0.0], [0.0, 0.0, 48.415]], "sites_fractional": [["Ga", 0.9988, 0.5023, 0.5781], ["Ga", 0.1643, 0.8354, 0.5801], ["Ga", 0.0005, 0.0016, 0.5806], ["Ga", 0.1648, 0.3349, 0.5813], ["Ga", 0.3332, 0.6692, 0.5803], ["Ga", 0.333, 0.1687, 0.5787], ["Ga", 0.4999, 0.505, 0.579], ["Ga", 0.6683, 0.8377, 0.5802], ["Ga", 0.5022, 0.0021, 0.579], ["Ga", 0.6636, 0.3345, 0.5796], ["Ga", 0.8285, 0.6701, 0.5786], ["Ga", 0.8311, 0.1676, 0.5791], ["N", 0.1674, 0.6709, 0.5666], ["N", 0.3324, 0.0005, 0.5667], ["N", 0.1653, 0.1695, 0.567], ["N", 0.3295, 0.5004, 0.5669], ["N", 0.5004, 0.8339, 0.5665], ["N", 0.4987, 0.3363, 0.5662], ["N", 0.6641, 0.6711, 0.5656], ["N", 0.8353, 0.0023, 0.5666], ["N", 0.6668, 0.1705, 0.5656], ["N", 0.8305, 0.5023, 0.5663], ["N", 0.9994, 0.8359, 0.5663], ["N", 0.0002, 0.3346, 0.5666], ["Ga", 0.1675, 0.6679, 0.5261], ["Ga", 0.3332, 0.9997, 0.5261], ["Ga", 0.1661, 0.1672, 0.5264], ["Ga", 0.3324, 0.4998, 0.5264], ["Ga", 0.5003, 0.8331, 0.5262], ["Ga", 0.5002, 0.3339, 0.5259], ["Ga", 0.6663, 0.6676, 0.5257], ["Ga", 0.8337, 0.9999, 0.5262], ["Ga", 0.6669, 0.1674, 0.5258], ["Ga", 0.8326, 0.5001, 0.526], ["Ga", 0.0002, 0.834, 0.5261], ["Ga", 0.0005, 0.3332, 0.5261], ["N", 0.0, 0.5, 0.5127], ["N", 0.1667, 0.8333, 0.5127], ["N", 0.0, 0.0, 0.5127], ["N", 0.1667, 0.3333, 0.5127], ["N", 0.3333, 0.6667, 0.5127], ["N", 0.3333, 0.1667, 0.5127], ["N", 0.5, 0.5, 0.5127], ["N", 0.6667, 0.8333, 0.5127], ["N", 0.5, 0.0, 0.5127], ["N", 0.6667, 0.3333, 0.5127], ["N", 0.8333, 0.6667, 0.5127], ["N", 0.8333, 0.1667, 0.5127], ["Ga", 0.0, 0.5, 0.4722], ["Ga", 0.1667, 0.8333, 0.4722], ["Ga", 0.0, 0.0, 0.4722], ["Ga", 0.1667, 0.3333, 0.4722], ["Ga", 0.3333, 0.6667, 0.4722], ["Ga", 0.3333, 0.1667, 0.4722], ["Ga", 0.5, 0.5, 0.4722], ["Ga", 0.6667, 0.8333, 0.4722], ["Ga", 0.5, 0.0, 0.4722], ["Ga", 0.6667, 0.3333, 0.4722], ["Ga", 0.8333, 0.6667, 0.4722], ["Ga", 0.8333, 0.1667, 0.4722], ["N", 0.1667, 0.6667, 0.459], ["N", 0.3333, 1.0, 0.459], ["N", 0.1667, 0.1667, 0.459], ["N", 0.3333, 0.5, 0.459], ["N", 0.5, 0.8333, 0.459], ["N", 0.5, 0.3333, 0.459], ["N", 0.6667, 0.6667, 0.459], ["N", 0.8333, 1.0, 0.459], ["N", 0.6667, 0.1667, 0.459], ["N", 0.8333, 0.5, 0.459], ["N", 0.0, 0.8333, 0.459], ["N", 1.0, 0.3333, 0.459], ["Ga", 0.1667, 0.6667, 0.4186], ["Ga", 0.3333, 1.0, 0.4186], ["Ga", 0.1667, 0.1667, 0.4186], ["Ga", 0.3333, 0.5, 0.4186], ["Ga", 0.5, 0.8333, 0.4186], ["Ga", 0.5, 0.3333, 0.4186], ["Ga", 0.6667, 0.6667, 0.4186], ["Ga", 0.8333, 1.0, 0.4186], ["Ga", 0.6667, 0.1667, 0.4186], ["Ga", 0.8333, 0.5, 0.4186], ["Ga", 0.0, 0.8333, 0.4186], ["Ga", 1.0, 0.3333, 0.4186], ["N", 0.0, 0.5, 0.4054], ["N", 0.1667, 0.8333, 0.4054], ["N", 0.0, 0.0, 0.4054], ["N", 0.1667, 0.3333, 0.4054], ["N", 0.3333, 0.6667, 0.4054], ["N", 0.3333, 0.1667, 0.4054], ["N", 0.5, 0.5, 0.4054], ["N", 0.6667, 0.8333, 0.4054], ["N", 0.5, 0.0, 0.4054], ["N", 0.6667, 0.3333, 0.4054], ["N", 0.8333, 0.6667, 0.4054], ["N", 0.8333, 0.1667, 0.4054], ["Ga", 0.0, 0.5, 0.3649], ["Ga", 0.1667, 0.8333, 0.3649], ["Ga", 0.0, 0.0, 0.3649], ["Ga", 0.1667, 0.3333, 0.3649], ["Ga", 0.3333, 0.6667, 0.3649], ["Ga", 0.3333, 0.1667, 0.3649], ["Ga", 0.5, 0.5, 0.3649], ["Ga", 0.6667, 0.8333, 0.3649], ["Ga", 0.5, 0.0, 0.3649], ["Ga", 0.6667, 0.3333, 0.3649], ["Ga", 0.8333, 0.6667, 0.3649], ["Ga", 0.8333, 0.1667, 0.3649], ["N", 0.1667, 0.6667, 0.3517], ["N", 0.3333, 1.0, 0.3517], ["N", 0.1667, 0.1667, 0.3517], ["N", 0.3333, 0.5, 0.3517], ["N", 0.5, 0.8333, 0.3517], ["N", 0.5, 0.3333, 0.3517], ["N", 0.6667, 0.6667, 0.3517], ["N", 0.8333, 1.0, 0.3517], ["N", 0.6667, 0.1667, 0.3517], ["N", 0.8333, 0.5, 0.3517], ["N", 0.0, 0.8333, 0.3517], ["N", 1.0, 0.3333, 0.3517], ["H", 0.3333, 1.0, 0.3307], ["H", 0.1667, 0.1667, 0.3307], ["H", 0.3333, 0.5, 0.3307], ["H", 0.5, 0.8333, 0.3307], ["H", 0.6667, 0.6667, 0.3307], ["H", 0.6667, 0.1667, 0.3307], ["H", 0.8333, 0.5, 0.3307], ["H", 0.0, 0.8333, 0.3307], ["H", 1.0, 0.3333, 0.3307], ["Ga", 0.9985, 0.4955, 0.0008], ["Ga", 0.1721, 0.8328, 0.9981], ["Ga", 0.0017, 0.9959, 0.0003], ["Ga", 0.1639, 0.3262, 0.9985], ["Ga", 0.3306, 0.6613, 0.9984], ["Ga", 0.3371, 0.1655, 0.9998], ["Ga", 0.4997, 0.5012, 0.9996], ["Ga", 0.6653, 0.8311, 0.0014], ["Ga", 0.5012, 0.0003, 0.9993], ["Ga", 0.6683, 0.3355, 0.0016], ["Ga", 0.835, 0.6636, 0.0004], ["Ga", 0.8346, 0.1635, 0.0012], ["N", 0.1671, 0.6636, 0.0126], ["N", 0.3355, 0.9991, 0.0128], ["N", 0.169, 0.1635, 0.013], ["N", 0.3303, 0.4957, 0.0121], ["N", 0.4957, 0.8302, 0.0127], ["N", 0.4998, 0.3345, 0.0131], ["N", 0.6684, 0.6651, 0.0135], ["N", 0.8354, 0.9973, 0.0137], ["N", 0.6669, 0.1661, 0.0133], ["N", 0.8352, 0.4994, 0.0144], ["N", 0.0036, 0.8299, 0.0127], ["N", 0.0015, 0.3302, 0.0134], ["Ga", 0.1672, 0.6667, 0.053], ["Ga", 0.3334, 0.9996, 0.0532], ["Ga", 0.1671, 0.1667, 0.0533], ["Ga", 0.3326, 0.4995, 0.0529], ["Ga", 0.4986, 0.8328, 0.0532], ["Ga", 0.4995, 0.3336, 0.0535], ["Ga", 0.6671, 0.6662, 0.0536], ["Ga", 0.834, 0.9998, 0.0538], ["Ga", 0.6663, 0.1663, 0.0536], ["Ga", 0.8339, 0.5003, 0.0541], ["Ga", 0.0009, 0.8328, 0.0532], ["Ga", 0.0008, 0.3332, 0.0535], ["N", 0.0, 0.5, 0.0669], ["N", 0.1667, 0.8333, 0.0669], ["N", 0.0, 0.0, 0.0669], ["N", 0.1667, 0.3333, 0.0669], ["N", 0.3333, 0.6667, 0.0669], ["N", 0.3333, 0.1667, 0.0669], ["N", 0.5, 0.5, 0.0669], ["N", 0.6667, 0.8333, 0.0669], ["N", 0.5, 0.0, 0.0669], ["N", 0.6667, 0.3333, 0.0669], ["N", 0.8333, 0.6667, 0.0669], ["N", 0.8333, 0.1667, 0.0669], ["Ga", 0.0, 0.5, 0.1073], ["Ga", 0.1667, 0.8333, 0.1073], ["Ga", 0.0, 0.0, 0.1073], ["Ga", 0.1667, 0.3333, 0.1073], ["Ga", 0.3333, 0.6667, 0.1073], ["Ga", 0.3333, 0.1667, 0.1073], ["Ga", 0.5, 0.5, 0.1073], ["Ga", 0.6667, 0.8333, 0.1073], ["Ga", 0.5, 0.0, 0.1073], ["Ga", 0.6667, 0.3333, 0.1073], ["Ga", 0.8333, 0.6667, 0.1073], ["Ga", 0.8333, 0.1667, 0.1073], ["N", 0.1667, 0.6667, 0.1205], ["N", 0.3333, 1.0, 0.1205], ["N", 0.1667, 0.1667, 0.1205], ["N", 0.3333, 0.5, 0.1205], ["N", 0.5, 0.8333, 0.1205], ["N", 0.5, 0.3333, 0.1205], ["N", 0.6667, 0.6667, 0.1205], ["N", 0.8333, 1.0, 0.1205], ["N", 0.6667, 0.1667, 0.1205], ["N", 0.8333, 0.5, 0.1205], ["N", 0.0, 0.8333, 0.1205], ["N", 1.0, 0.3333, 0.1205], ["Ga", 0.1667, 0.6667, 0.1609], ["Ga", 0.3333, 1.0, 0.1609], ["Ga", 0.1667, 0.1667, 0.1609], ["Ga", 0.3333, 0.5, 0.1609], ["Ga", 0.5, 0.8333, 0.1609], ["Ga", 0.5, 0.3333, 0.1609], ["Ga", 0.6667, 0.6667, 0.1609], ["Ga", 0.8333, 1.0, 0.1609], ["Ga", 0.6667, 0.1667, 0.1609], ["Ga", 0.8333, 0.5, 0.1609], ["Ga", 0.0, 0.8333, 0.1609], ["Ga", 1.0, 0.3333, 0.1609], ["N", 0.0, 0.5, 0.1742], ["N", 0.1667, 0.8333, 0.1742], ["N", 0.0, 0.0, 0.1742], ["N", 0.1667, 0.3333, 0.1742], ["N", 0.3333, 0.6667, 0.1742], ["N", 0.3333, 0.1667, 0.1742], ["N", 0.5, 0.5, 0.1742], ["N", 0.6667, 0.8333, 0.1742], ["N", 0.5, 0.0, 0.1742], ["N", 0.6667, 0.3333, 0.1742], ["N", 0.8333, 0.6667, 0.1742], ["N", 0.8333, 0.1667, 0.1742], ["Ga", 0.0, 0.5, 0.2146], ["Ga", 0.1667, 0.8333, 0.2146], ["Ga", 0.0, 0.0, 0.2146], ["Ga", 0.1667, 0.3333, 0.2146], ["Ga", 0.3333, 0.6667, 0.2146], ["Ga", 0.3333, 0.1667, 0.2146], ["Ga", 0.5, 0.5, 0.2146], ["Ga", 0.6667, 0.8333, 0.2146], ["Ga", 0.5, 0.0, 0.2146], ["Ga", 0.6667, 0.3333, 0.2146], ["Ga", 0.8333, 0.6667, 0.2146], ["Ga", 0.8333, 0.1667, 0.2146], ["N", 0.1667, 0.6667, 0.2278], ["N", 0.3333, 1.0, 0.2278], ["N", 0.1667, 0.1667, 0.2278], ["N", 0.3333, 0.5, 0.2278], ["N", 0.5, 0.8333, 0.2278], ["N", 0.5, 0.3333, 0.2278], ["N", 0.6667, 0.6667, 0.2278], ["N", 0.8333, 1.0, 0.2278], ["N", 0.6667, 0.1667, 0.2278], ["N", 0.8333, 0.5, 0.2278], ["N", 0.0, 0.8333, 0.2278], ["N", 1.0, 0.3333, 0.2278], ["H", 0.3333, 1.0, 0.2489], ["H", 0.1667, 0.1667, 0.2489], ["H", 0.3333, 0.5, 0.2489], ["H", 0.5, 0.8333, 0.2489], ["H", 0.6667, 0.6667, 0.2489], ["H", 0.6667, 0.1667, 0.2489], ["H", 0.8333, 0.5, 0.2489], ["H", 0.0, 0.8333, 0.2489], ["H", 1.0, 0.3333, 0.2489], ["Zn", 0.2107, 0.6872, 0.7061], ["Zn", 0.5031, 0.1577, 0.6379], ["O", 0.3394, 0.1626, 0.9609], ["O", 0.5107, 0.4471, 0.8549], ["Zn", 0.4475, 0.8337, 0.8684], ["O", 0.6589, 0.8364, 0.9638], ["Zn", 0.4713, 0.2407, 0.7858], ["O", 0.3165, 0.2523, 0.8064], ["O", 0.3661, 0.8672, 0.7174], ["Ga", 0.4876, 0.511, 0.6959], ["O", 0.52, 0.8638, 0.6612], ["O", 0.1457, 0.2916, 0.9606], ["O", 0.1304, 0.9378, 0.7256], ["O", 0.086, 0.6026, 0.8552], ["O", 0.6552, 0.3309, 0.6183], ["Zn", 0.0426, 0.9536, 0.6934], ["Zn", 0.6837, 0.8602, 0.897], ["Zn", 0.9916, 0.2293, 0.8477], ["O", 0.5718, 0.1938, 0.8644], ["O", 0.8226, 0.0476, 0.6652], ["Zn", 0.812, 0.6324, 0.6913], ["Zn", 0.613, 0.3807, 0.8789], ["Zn", 0.5141, 0.8034, 0.739], ["Zn", 0.496, 0.5983, 0.8728], ["O", 0.5134, 0.5262, 0.9615], ["O", 0.3369, 0.8942, 0.8867], ["O", 0.0785, 0.6237, 0.9141], ["Zn", 0.4901, 0.9927, 0.6868], ["Zn", 0.5162, 0.7194, 0.8059], ["Zn", 0.2117, 0.3712, 0.8982], ["Zn", 0.7926, 0.4876, 0.7841], ["O", 0.68, 0.8533, 0.619], ["Zn", 0.0253, 0.3578, 0.788], ["Ga", 0.6544, 0.5115, 0.9422], ["Zn", 0.8181, 0.693, 0.8887], ["O", 0.3753, 0.0497, 0.7684], ["Zn", 0.3203, 0.3124, 0.8458], ["Ga", 0.6973, 0.149, 0.8817], ["O", 0.1866, 0.8198, 0.9603], ["O", 0.6524, 0.15, 0.665], ["O", 0.1482, 0.836, 0.6194], ["O", 0.1376, 0.74, 0.7651], ["O", 0.1886, 0.3724, 0.8574], ["Zn", 0.4628, 0.9644, 0.7942], ["O", 0.5177, 0.6249, 0.7303], ["O", 0.9689, 0.2192, 0.7135], ["Ga", 0.8251, 0.2043, 0.6867], ["O", 0.6941, 0.6777, 0.9215], ["O", 0.6865, 0.1664, 0.9194], ["O", 0.4423, 0.1577, 0.7111], ["Zn", 0.6196, 0.5122, 0.8212], ["O", 0.7707, 0.3027, 0.7139], ["O", 0.302, 0.3676, 0.7039], ["O", 0.4676, 0.3669, 0.6639], ["O", 0.1631, 0.3346, 0.6216], ["Zn", 0.141, 0.7621, 0.885], ["Zn", 0.8238, 0.3369, 0.6339], ["O", 0.5165, 0.0065, 0.6164], ["O", 0.6384, 0.3499, 0.8091], ["Zn", 0.8419, 0.0508, 0.7323], ["O", 0.4215, 0.685, 0.8441], ["Zn", 0.9888, 0.1593, 0.6395], ["Zn", 0.6918, 0.2349, 0.8293], ["O", 0.5676, 0.3647, 0.9172], ["O", 0.3222, 0.9612, 0.8222], ["O", 0.8257, 0.6329, 0.8148], ["Zn", 0.1974, 0.8865, 0.7896], ["Zn", 0.9231, 0.5986, 0.8418], ["O", 0.9968, 0.5054, 0.6161], ["O", 0.8499, 0.2797, 0.8603], ["Ga", 0.1548, 0.3509, 0.7248], ["O", 0.326, 0.6464, 0.9588], ["Zn", 0.6806, 0.8477, 0.6847], ["Zn", 0.3283, 0.8214, 0.6432], ["O", 0.5173, 0.8293, 0.9212], ["O", 0.9557, 0.3473, 0.6635], ["O", 0.807, 0.6655, 0.7597], ["Zn", 0.9973, 0.7474, 0.7426], ["Zn", 0.7769, 0.9122, 0.8462], ["Ga", 0.3183, 0.9955, 0.7326], ["O", 0.915, 0.4247, 0.7723], ["Zn", 0.008, 0.6721, 0.946], ["Zn", 0.2322, 0.6378, 0.7692], ["O", 0.5861, 0.3752, 0.756], ["O", 0.0174, 0.8439, 0.8891], ["Zn", 0.6473, 0.4915, 0.6395], ["Zn", 0.155, 0.5051, 0.637], ["Zn", 0.062, 0.1145, 0.7795], ["Zn", 0.3168, 0.411, 0.7869], ["O", 0.8322, 0.5367, 0.6586], ["O", 0.3299, 0.1683, 0.6172], ["Ga", 0.6137, 0.3172, 0.7211], ["Zn", 0.8407, 0.8424, 0.6376], ["O", 0.8667, 0.8206, 0.6784], ["Zn", 0.9745, 0.6611, 0.6312], ["Ga", 0.664, 0.9976, 0.9432], ["Zn", 0.9409, 0.4479, 0.7338], ["Ga", 0.6661, 0.0116, 0.6388], ["O", 0.8366, 0.658, 0.9614], ["Zn", 0.2182, 0.5527, 0.8391], ["O", 0.0343, 0.3595, 0.9123], ["O", 0.8735, 0.9871, 0.7649], ["O", 0.8168, 0.5223, 0.877], ["Zn", 0.3416, 0.3454, 0.6338], ["Zn", 0.1459, 0.5178, 0.9384], ["Zn", 0.1998, 0.0601, 0.8229], ["O", 0.5012, 0.5155, 0.617], ["Zn", 0.33, 0.2128, 0.6873], ["O", 0.5085, 0.0108, 0.9603], ["Zn", 0.7829, 0.0375, 0.7942], ["O", 0.8163, 0.9945, 0.9222], ["Zn", 0.3508, 0.8374, 0.9407], ["O", 0.9759, 0.6197, 0.7115], ["O", 0.5218, 0.5511, 0.7888], ["O", 0.3306, 0.6668, 0.6188], ["Zn", 0.817, 0.3205, 0.9465], ["O", 0.8259, 0.1652, 0.6172], ["O", 0.1796, 0.647, 0.6663], ["O", 0.3393, 0.9978, 0.6583], ["O", 0.438, 0.7879, 0.7762], ["O", 0.6494, 0.0854, 0.8044], ["O", 0.1614, 0.2958, 0.7608], ["O", 0.8174, 0.6777, 0.6165], ["O", 0.8199, 0.1568, 0.9632], ["O", 0.2438, 0.1142, 0.8611], ["Zn", 0.5183, 0.1996, 0.9408], ["Ga", 0.177, 0.1475, 0.9482], ["Zn", 0.9647, 0.4599, 0.8862], ["O", 0.6612, 0.9447, 0.7163], ["O", 0.6953, 0.7427, 0.8688], ["O", 0.0125, 0.004, 0.6197], ["Zn", 0.5042, 0.688, 0.637], ["O", 0.3846, 0.5424, 0.9068], ["Ga", 0.0783, 0.0295, 0.8826], ["O", 0.953, 0.0482, 0.8613], ["O", 0.0606, 0.9501, 0.7964], ["O", 0.9719, 0.1903, 0.8078], ["Ga", 0.6118, 0.5612, 0.7526], ["Zn", 0.9795, 0.5197, 0.6782], ["O", 0.9837, 0.4829, 0.9626], ["Ga", 0.4851, 0.6533, 0.9381], ["O", 0.2146, 0.5099, 0.799], ["O", 0.7184, 0.845, 0.8099], ["Zn", 0.9637, 0.182, 0.9318], ["Zn", 0.3791, 0.0432, 0.8605], ["O", 0.5786, 0.6536, 0.6707], ["O", 0.1541, 0.0971, 0.6672], ["Zn", 0.8552, 0.8046, 0.7915], ["Ga", 0.195, 0.0116, 0.6377], ["O", 0.6408, 0.4914, 0.7089], ["O", 0.0127, 0.9903, 0.9618], ["O", 0.1409, 0.1641, 0.9113], ["O", 0.673, 0.3564, 0.9635], ["O", 0.6484, 0.9737, 0.8682], ["Zn", 0.8292, 0.8426, 0.9456], ["O", 0.1574, 0.5219, 0.7305]]}, "definitions": "The barrier for holes is the channel's valence edge less the insulator's, and that for electrons is the insulator's conduction edge less the channel's. By our own rule, the glass's valence edge passes over one filled level for every 20 anions, which in oxides usually puts it 0.2 to 0.7 eV under the highest, and with nitrogen can put it further. Its conduction edge passes over up to as many empty levels that are spread over fewer than ten atoms.", "run_times": ["r²SCAN and HSE06 on the channel's crystal (4 atoms): 11 s on 16 vCPUs (Intel Xeon).", "melt, quench and vibrations of the glass with PET-MAD, 6 runs (147 atoms): 1,848 to 3,832 s each on 4 vCPUs (AMD EPYC, Intel Xeon).", "r²SCAN relaxation of the glass in the DFT code, 6 runs (147 atoms): 253 to 1,046 s each on 16 vCPUs (Intel Xeon).", "levels of the glass in the DFT code, once with HSE06 and twice with dielectric-dependent PBE0, 6 runs (147 atoms): 1,104 to 1,417 s each on 16 vCPUs (Intel Xeon).", "melt and quench of the insulator on the channel with PET-MAD, 10 runs (324 atoms): 1,195 to 1,860 s each on 16 vCPUs (AMD EPYC, Intel Xeon).", "r²SCAN relaxation of the stack in the DFT code, 10 runs (414 atoms): 522 to 1,761 s each on 16 vCPUs (Intel Xeon)."]}